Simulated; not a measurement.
{"material": "Pnma YScO₃(001) on Pnma SrRuO₃(100)", "what": "A dielectric film's permittivity, and the inverse capacitance of its ideal interface, calculated in r²SCAN+rVV10", "check_against_measurements": "The interface capacitance from this method failed its check against measurements, so it is only an ideal, abrupt interface's and shouldn't be taken for a real device's. On six measured capacitors it did worse than guessing, being about 60 m²/F too low for two of amorphous Al₂O₃, for which sapphire stood in, and from 7 too low to 9 too high for the others. The permittivities were far better than guessing, but also missed the bars that were set beforehand: the static one through a few crystals with soft modes, and the electronic one narrowly.", "cell": {"method": "Both lattices are from r²SCAN+rVV10 in VASP, and the electrode is strained to fit the film. This is the pair's smallest fit, whose faces needn't be those that would grow. The learned potential PET-MAD, with D3's dispersion, relaxed 48 placings and chose the endings and how the two lie. The potential has no spin, so it held the electrode rigid, with stand-ins for any Fe or Co. r²SCAN+rVV10 in our DFT code then relaxed the stack to 0.01 eV/Å, within any symmetry that it nearly had, and with the electrode's last 3 Å held where that potential left it. In DFT the electrode started as a ferromagnet. It wasn't searched for unstable modes, and nothing tests whether the two would react.", "film": {"bulk_lattice_lengths_A": [5.715, 7.888, 5.417], "atoms": 90, "thickness_between_outer_atoms_A": 23.4, "plane_at_the_interface_before_relaxing": "3 O"}, "electrode": {"bulk_lattice_lengths_A": [5.531, 7.848, 5.568], "atoms": 50, "thickness_between_outer_atoms_A": 13.2, "plane_at_the_interface_before_relaxing": "2 O", "strain_in_the_plane": "+2.6% and +0.5%"}, "shortest_distance_across": "2.02 Å, from the electrode's Ru to the film's O"}, "definitions": "The permittivity is along the film's normal. For a film of thickness t, 1/C per area is t/(ε ε₀) plus this one interface's inverse capacitance, and a capacitor's other interface adds its own. t counts from where the film would begin if all its atoms had the density of its middle, and each Å by which that plane is moved into the film adds 11.29/ε m²/F. A negative value only means that the film acts thinner than t. The added oxide thickness is the same quantity in Å of SiO₂. The electrode's imperfect screening is included. A small part of that, the Fermi level's rise within its bands, was worked out from its levels outside the program. Here t counts from 0.23 Å above the electrode's highest atom. Our DFT code's own output counts t from the input's dielectric_boundary, midway between the two sides, and lacks that small part, so it prints another value.", "with_relaxed_ions": {"method": "r²SCAN+rVV10, on 5×4 k-points with 0.15 eV of Gaussian smearing. A charged sheet over the film draws in 3×10¹² electrons per cm², and the values come from a straight line through the potential's change in the film. The ions relax in its field, at 0 K, with the film free along its normal and in shear but clamped in its plane. Constant forces cancel those that the first relaxation left.", "program": "Our DFT code (PAW, 500 eV)", "known_error": "The permittivity was a median of 4% from measurements at room temperature, on 39 crystals, but four of the five measured above 30 came out 18 to 110% too high. The inverse capacitance failed its check, and in trials on about 40 stacks a thicker film, a tighter relaxation or an electrode's finer k-mesh moved it by up to 0.8 m²/F, but for one that then fell into another structure.", "warnings": ["Some of these results are doubtful; see the notes after them."], "moment_of_the_cell_bohr_magnetons": 23.9, "errors_from_the_lines_bend_and_any_leak_alone": {"permittivity": 2.0, "inverse_capacitance_m2_per_F": 0.4}, "static_permittivity": 23.8, "inverse_interface_capacitance_m2_per_F": 0.9, "added_oxide_thickness_A": 0.3, "notes_on_the_results": {"warnings": ["The gate stack's results may be inaccurate because the permittivity varies by 6.5% near the middle of the film. Use a thicker film of one material."]}}, "with_frozen_ions": {"method": "r²SCAN+rVV10, on 5×4 k-points with 0.15 eV of Gaussian smearing. A charged sheet over the film draws in 3×10¹² electrons per cm², and the values come from a straight line through the potential's change in the film. The ions are frozen.", "program": "Our DFT code (PAW, 500 eV)", "known_error": "The permittivity was 5% too high on average, against 36 measured crystals. This inverse capacitance wasn't compared with measurements. A k-mesh twice as fine moved it by up to 0.3 m²/F on ten electrodes. VASP repeated it within 0.5 on five of the six stacks that had a value in both codes.", "moment_of_the_cell_bohr_magnetons": 23.9, "errors_from_the_lines_bend_and_any_leak_alone": {"permittivity": 0.004, "inverse_capacitance_m2_per_F": 0.03}, "electronic_permittivity": 4.44, "inverse_interface_capacitance_m2_per_F": 2.3, "added_oxide_thickness_A": 0.8}, "bulk_crystal": {"method": "The dielectric response of the film's bulk crystal in r²SCAN+rVV10, along the film's normal, at 0 K and in a fixed cell", "program": "our DFT code", "known_error": "Against measurements, the electronic value was 5% too high on average (41 crystals). The static one was a median of 5% off (43), but up to 60% too high where a mode is soft, and over three times too high in rutile.", "warnings": ["Some of these results are doubtful; see the notes after them."], "pressure_at_this_lattice_GPa": -0.9, "static_permittivity": 23.9, "electronic_permittivity": 4.44, "notes_on_the_results": {"warnings": ["The static dielectric tensor may be off by 0.1% because a polar mode is soft. Rerun with .accuracy('high') and without any SCF tolerance, then compare the two tensors."]}}, "structure": {"about": "As relaxed above. The first 90 atoms are the film's.", "cell_in_the_plane_A": [[5.715, 0.0], [0.0, 7.888]], "symbols": "O O O Y Sc Sc Y O O O O O O Y Sc Sc Y O O O O O O Y Sc Sc Y O O O O O O Y Sc Sc Y O O O O O O Y Sc Sc Y O O O O O O Y Sc Sc Y O O O O O O Y Sc Sc Y O O O O O O Y Sc Sc Y O O O O O O Y Sc Sc Y O O O O O Sr O Ru Ru O Sr O O O O Sr O Ru Ru O Sr O O O O Sr O Ru Ru O Sr O O O O Sr O Ru Ru O Sr O O O O Sr O Ru Ru O Sr O O", "positions_A": "1.89 3.76 43.19; 1.89 0.19 43.19; 0.14 5.92 42.92; 2.90 1.97 42.48; 0.03 7.85 42.40; 0.03 3.98 42.40; 2.41 5.92 42.45; 5.17 1.97 42.15; 3.88 4.49 41.36; 3.88 7.35 41.36; 0.89 4.37 40.65; 0.89 7.46 40.65; 2.35 1.97 40.41; 5.16 5.92 39.88; 2.72 7.87 39.71; 2.72 3.96 39.71; 0.21 1.97 39.60; 3.01 5.92 39.01; 4.43 3.38 38.68; 4.43 0.57 38.68; 1.57 3.39 38.05; 1.57 0.55 38.05; 0.15 5.92 37.72; 3.05 1.97 37.12; -0.17 -0.01 37.02; -0.17 3.95 37.02; 2.31 5.92 36.90; 5.23 1.97 36.31; 3.79 4.47 35.99; 3.79 7.36 35.99; 0.94 4.48 35.35; 0.94 7.35 35.35; 2.36 1.97 35.00; 5.18 5.92 34.42; 2.69 0.00 34.32; 2.69 3.94 34.32; 0.19 1.97 34.21; 3.01 5.92 33.62; 4.44 3.41 33.29; 4.44 0.53 33.29; 1.58 3.42 32.64; 1.58 0.53 32.64; 0.15 5.92 32.31; 3.05 1.97 31.72; -0.17 0.00 31.62; -0.17 3.94 31.62; 2.32 5.92 31.51; 5.22 1.97 30.92; 3.79 4.47 30.59; 3.79 7.36 30.59; 0.93 4.47 29.94; 0.93 7.36 29.94; 2.36 1.97 29.61; 5.18 5.92 29.02; 2.68 0.00 28.92; 2.68 3.94 28.92; 0.19 1.97 28.81; 3.01 5.92 28.23; 4.43 3.41 27.89; 4.43 0.53 27.89; 1.58 3.42 27.24; 1.58 0.53 27.24; 0.15 5.92 26.92; 3.05 1.97 26.33; -0.17 0.00 26.21; -0.17 3.95 26.21; 2.32 5.92 26.12; 5.22 1.97 25.52; 3.79 4.49 25.19; 3.79 7.34 25.19; 0.94 4.49 24.54; 0.94 7.34 24.54; 2.37 1.97 24.22; 5.17 5.92 23.61; 2.69 0.00 23.52; 2.69 3.94 23.52; 0.20 1.97 23.41; 3.00 5.92 22.77; 4.46 3.47 22.53; 4.46 0.47 22.53; 1.59 3.39 21.86; 1.59 0.55 21.86; 0.15 5.92 21.44; 3.04 1.97 20.85; 5.56 0.03 20.86; 5.56 3.92 20.86; 2.34 5.92 20.66; 5.23 1.97 20.32; 3.74 4.31 19.76; 3.74 7.53 19.76; 4.30 7.66 6.00; 4.30 4.17 6.00; 5.58 1.97 7.08; 2.39 5.92 7.18; 2.70 3.94 7.20; 2.70 7.89 7.20; 3.02 1.97 7.22; 5.54 5.92 7.32; 1.11 0.23 8.40; 1.11 3.72 8.40; 3.97 7.66 8.72; 3.97 4.17 8.72; 2.69 1.97 9.81; 0.12 5.92 9.96; 5.52 3.94 9.93; 5.52 7.89 9.93; 5.21 1.97 9.90; 2.64 5.92 9.98; 1.42 0.25 11.14; 1.42 3.69 11.14; 4.26 7.72 11.46; 4.26 4.11 11.46; 5.59 1.97 12.56; 2.39 5.92 12.54; 2.69 3.94 12.64; 2.69 7.89 12.64; 2.97 1.97 12.74; 5.52 5.92 12.73; 1.08 0.04 13.83; 1.08 3.91 13.83; 3.94 7.64 14.20; 3.94 4.19 14.20; 2.79 1.97 15.30; -0.03 5.92 15.57; 5.52 3.91 15.39; 5.52 7.92 15.39; 5.34 1.97 15.13; 2.49 5.92 15.27; 1.41 0.28 16.55; 1.41 3.67 16.55; 4.26 8.08 16.95; 4.26 3.75 16.95; 5.73 1.97 17.98; 2.73 5.92 17.71; 2.63 3.98 18.10; 2.63 7.85 18.10; 2.58 1.97 18.59; 5.28 5.92 18.04; 1.09 -0.39 19.24; 1.09 4.34 19.24"}, "run_times": ["structure search with the learned potential PET-MAD and D3 (140 atoms): 439 s on 16 vCPUs (AMD EPYC).", "r²SCAN+rVV10 relaxation of the stack in our DFT code (140 atoms): 542 s on 32 vCPUs (AMD EPYC).", "r²SCAN+rVV10 gating of the stack with frozen ions in our DFT code (140 atoms): 735 s on 32 vCPUs (AMD EPYC).", "r²SCAN+rVV10 gating of the stack with relaxed ions in our DFT code (140 atoms): 2,817 s on 60 vCPUs (Intel Xeon).", "r²SCAN+rVV10 dielectric response of the bulk crystal in our DFT code (20 atoms): 73 s on 16 vCPUs (AMD EPYC)."]}